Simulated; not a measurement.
{"formula": "Rb3PbNi2F9", "space_group": "P-3m1", "property": "relaxed structure and formation energy", "method": {"name": "r²SCAN+U (U = 2.4 eV on Ni)", "program": "dft", "known_error": "On oxides and halides with a U in our tests, it missed measured formation enthalpies by 0.03 eV per atom and volumes by 1% on average. Its competing phases and elements may have used any of our builds. Put on one zero, their energies agreed within 0.13 meV per atom in nine of ten, but about one magnetic run in fifty ended in another state."}, "notes": ["A learned potential took the relaxation's first steps, and DFT finished it. No distortion of lower symmetry was looked for, except any that an order of spins or orbitals brings, so the crystal may be unstable against one.", "The values with spin–orbit coupling rest on a further run, with no atom moved and the spins started along c. All the others leave it out. In our tests on four compounds of Pb, formation energies lay 0.12 eV per atom below measured enthalpies on average without the coupling, and 0.03 below with it.", "The hull is built from a list of measured and predicted phases of these elements, in the same method. Most of those were relaxed by a learned potential and then loosely by DFT, which in a few left the potential's cell as it was.", "The energies of the metals with a U, and of O₂, F₂ and Cl₂, each have a shift that is fitted to measured formation enthalpies.", "In our tests on fluorides of Cr and Co, the method favoured the metal's higher valence by about 0.2 eV per metal atom, which bears on the energy above the hull.", "A label such as Rb1 counts that element's sites, in the structure's order.", "The formation energy is relative to bcc Rb, fcc Pb, Ni's fitted energy and F₂'s fitted energy.", "Our list of phases has no other structure of this formula, so none was compared.", "In our tests on five chlorides and bromides, the gap in r²SCAN with a U was up to 1.5 eV too narrow. We have tested no fluoride, whose gap may be several eV too narrow.", "With spin–orbit coupling a gap in r²SCAN+U is usually too narrow, so it needn't be nearer the real one than the gap without.", "r²SCAN+U can choose the wrong magnetic order, or give one to a crystal that really has none."], "values": {"formation_energy_eV_per_atom": -2.653, "energy_above_hull_meV_per_atom": 24, "band_gap_eV": 4.51, "gap_is_direct": false, "least_direct_gap_eV": 4.61, "density_g_per_cm3": 5.24, "volume_Å3_per_atom": 15.9, "magnetic_order": "antiferromagnetic", "kind_of_order_is_decided_in_this_method": true, "net_moment_μB_per_formula_unit": 0.0, "formation_energy_with_spin_orbit_eV_per_atom": -2.628, "band_gap_with_spin_orbit_eV": 4.26, "dimensions_of_bonding": 3, "is_polar": false, "nearest_neighbours_Å": {"Ni–F": 1.99, "Pb–F": 2.39, "Rb–F": 2.93}, "neighbours": {"Rb1": "12 F (6 at 2.97 and 6 at 3.01 Å) [RbF₁₂ cuboctahedron]", "Rb2": "12 F (3 at 2.93, 6 at 3.01 and 3 at 3.35 Å) [RbF₁₂ cuboctahedron]", "Pb": "6 F at 2.39 Å [PbF₆ octahedron, angles 85 to 95°]", "Ni": "6 F (3 at 1.99 and 3 at 2.07 Å) [NiF₆ octahedron]", "F1": "2 Ni at 2.07 Å (180° apart) and 4 Rb (2 at 2.93 and 2 at 3.01 Å)", "F2": "1 Ni at 1.99 Å, 1 Pb at 2.39 Å (Ni–F–Pb 178°) and 4 Rb (1 at 2.97, 2 at 3.01 and 1 at 3.35 Å)"}, "shortest_distances_of_other_pairs_Å": {"Rb–Ni": 3.49, "Rb–Pb": 3.76}, "lowest_mixture_of_other_formulas": [{"formula": "Rb3Ni2F7", "space_group": "I4/mmm", "share_of_atoms": 0.8, "formation_energy_eV_per_atom": -2.703, "structure_is_by_analogy": true}, {"formula": "PbF2", "space_group": "Fm-3m", "share_of_atoms": 0.2, "formation_energy_eV_per_atom": -2.571, "structure_is_from": "the Materials Project"}], "energy_above_that_mixture_meV_per_atom": 24}, "structure": {"cell": {"a": 6.015, "c": 7.61}, "sites": [["Rb", "1a", 0, 0, 0], ["Rb", "2d", "1/3", "2/3", 0.3102], ["Pb", "1b", 0, 0, 0.5], ["Ni", "2d", "1/3", "2/3", 0.8521], ["F", "3e", 0.5, 0, 0], ["F", "6i", 0.1795, 0.8205, 0.6966]], "relaxed_in": "r²SCAN+U (U = 2.4 eV on Ni)", "before_relaxation": {"source": "a calculated one from the Alexandria database", "space_group": "P-3m1", "cell": {"a": 6.104, "c": 7.692}, "sites": [["Rb", "1a", 0, 0, 0], ["Rb", "2d", "1/3", "2/3", 0.3105], ["Pb", "1b", 0, 0, 0.5], ["Ni", "2d", "1/3", "2/3", 0.8507], ["F", "3e", 0.5, 0, 0], ["F", "6i", 0.1793, 0.8207, 0.6954]]}}, "notes_on_the_results": {"notes": ["Through its 6 F, Pb shares corners with 6 Ni. Through its 6 F, Ni shares corners with 3 Pb and 3 Ni (Ni–F–Ni 180°). That count leaves out Rb.", "Occupations of the d shells' natural orbitals, out of 1 for each spin, with U = 2.4 eV on Ni: Ni, majority 1.00 × 3, 0.99 × 2 and minority 1.00 × 3, 0.10 × 2.", "The band gap is indirect, from K to H. The least direct gap lies at H."]}, "run_times": {"relaxation_and_ground_state": ["r²SCAN+U single point, 9 runs: from 11 s (15 atoms, 36 k-points, light settings) to 48 s (15 atoms, 144 k-points, spin-polarised) on 4 vCPUs (Intel Xeon), summing to 3.9 min.", "r²SCAN+U single point, 4 runs (30 atoms, spin-polarised, light settings): from 4 s (18 k-points) to 29 s (32 k-points) on 16 vCPUs, summing to 56 s.", "r²SCAN+U relaxation (15 atoms, 36 k-points, spin-polarised, 5 steps): 8 s on 16 vCPUs (Intel Xeon).", "r²SCAN+U single point with band energies, 2 runs (15 atoms, 144 k-points, spin-polarised): 16 s (bands at 9 k-points) and 25 s (bands at 40 k-points) on 16 vCPUs (Intel Xeon).", "r²SCAN+U single point with band energies (15 atoms, 36 k-points, bands at 12 k-points, spin-polarised): 36 s on 4 vCPUs (Intel Xeon).", "r²SCAN+U+SOC single point with band energies, 2 runs (15 atoms, 36 k-points): 8 s (bands at 12 k-points) and 51 s (with a search for the band edges over many further k-points) on 16 vCPUs.", "Together these used 62 vCPU-minutes."]}}